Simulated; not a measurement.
{"formula": "La2FePtN", "space_group": "P4/mmm", "property": "optical response and colour of a metal", "method": {"name": "r²SCAN", "program": "dft", "known_error": "In our tests on 21 metals, its reflectance near 633 nm missed the measured one by 4 percentage points in the median, but by 19 to 28 in copper, TiN and AuAl₂, and in an earlier test by 38 in VN."}, "notes": ["The spectrum is that of independent particles, without local fields or spin–orbit coupling. The free electrons' damping isn't calculated, but taken as 0.1 eV. The transitions between bands are smeared by 0.1 eV, and their lifetimes, which would smooth peaks and dips, are left out.", "A reflectance is a flat surface's at normal incidence, and the colour is that of its mirror reflection in daylight. They and ε are means over polarisations. The film is free-standing and has that mean ε, and the sunlight is AM1.5G. The sphere is far smaller than the wavelength, and a value for a range is a mean over photon energy.", "These are the figures of the magnetic order that is given, and can change much with that order. The plasma energy and colour can be far off if the moments are false. r²SCAN misplaces the f levels of La, so the transitions from or to them are unreliable.", "The lowest plasmon is taken as the first energy at which ε₁ rises through zero with an ε₂ under 2, or under 5 if that zero is sharp. The strongest peak of energy loss can lie far higher. Over 8 eV ε₁ often grazes zero, so the plasmon can be many eV wide, and another zero could have counted. Its energy hasn't been tested against measurement.", "The remaining notes are on the crystal's structure and ground state.", "r²SCAN can give a metal moments that are too large, or that the real one lacks, and can choose the wrong order.", "r²SCAN puts the magnetic metals Cr, Fe and Co too low in energy beside many of their compounds, so this crystal's energy above the hull may be too high."], "structure": {"cell": {"a": 5.24, "c": 3.68}, "sites": [["La", "2e", 0, 0.5, 0.5], ["Fe", "1a", 0, 0, 0], ["Pt", "1c", 0.5, 0.5, 0], ["N", "1b", 0, 0, 0.5]], "relaxed_in": "r²SCAN", "starting_structure": "a calculated one from the Alexandria database"}, "values": {"unscreened_plasma_energy_of_free_electrons_eV": 3.32, "least_unscreened_plasma_energy_over_polarisations_eV": 3.07, "polarisation_of_plasmon_and_onset": "across c", "lowest_plasmon_eV": 11.8, "interband_onset_eV": null, "reflectance_percent": {"450 nm": 42, "550 nm": 45, "633 nm": 45, "650 nm": 45}, "permittivity_at_633_nm": {"ε1": 2.5, "ε2": 14}, "interband_ε2": {"0.5 eV": 30, "0.75 eV": 27, "1 eV": 22, "1.25 eV": 18, "1.5 eV": 14, "2 eV": 14, "3 eV": 12, "5 eV": 8.3}, "colour_CIELAB": {"L*": 73, "a*": -1, "b*": 3, "C*": 4}, "sunlight_absorbed_by_an_opaque_piece_percent": 50, "daylight_through_a_10_nm_film_percent": 33, "width_of_hyperbolic_range_eV": 0.0, "absorption_of_a_small_sphere_in_water_um2_per_um3": {"400 to 700 nm": 18, "700 to 1350 nm": 8.3}, "mean_interband_ε2_from_800_to_2500_nm": 22}, "ground_state": {"method": "r²SCAN", "program": "dft", "energy_above_hull_meV_per_atom": 127, "magnetic_order": "antiferromagnetic"}, "notes_on_the_results": {"notes": ["The free electrons' plasma energy is 3.32 eV (3.4 across c and 3.1 along c). The plasmon is given for light polarised across c, where the crystal conducts best. That polarisation's ε₁ first rises through zero at 1.46 eV, but with an ε₂ of 15 that is too damped to count as a plasmon. The lowest zero that is sharp, or has little loss, is the plasmon at 11.80 eV.", "Up to 8 eV, the mean ε₂ of the transitions between bands has a local peak of 8.8 at 4.5 eV. For light polarised across c, the ε₂ of the transitions between bands is already over 1 at 0.3 eV, the lowest energy that is looked at, so no onset is given. A clear window, in which it stays under 1 just above the plasmon, is looked for only where the plasmon lies under 5 eV.", "At 633 nm, by axis, ε is 1.4 + 16i across c and 4.7 + 11i along c. Depending on the polarisation, it reflects 48% across c and 38% along c, a contrast of 10 points.", "Between 0.5 and 5 eV, a small sphere of it in water absorbs with its most prominent peak at 3.68 eV, where its cross-section for each volume is 44 μm² per μm³ and ε is 0.44 + 5.9i for the polarisation that absorbs most. By 5 eV that cross-section has risen further, to 53. The sphere's plasmon needs ε₁ near −3.5 and a small ε₂.", "From 4.21 eV to 5.02 eV, ε₁ is negative for one polarisation and positive for another, and that is the widest of several such stretches. But to count as hyperbolic it has to be larger in size than ε₂ in both, and no such range is 0.05 eV wide. Within that stretch it comes nearest at 4.79 eV, where ε is 1.7 + 8.5i across c and −1.6 + 8.3i along c."]}, "run_times": {"this_property": ["r²SCAN single point with independent-particle optics (10 atoms, 512 k-points, 190 bands, k·p interpolation between the k-points, spin-polarised): 85 s on 16 vCPUs (AMD EPYC)."]}}